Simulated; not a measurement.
{"formula": "K2ReI6", "space_group": "P2_1/c", "property": "band gap", "method": {"name": "HSE06, without phonons or spin–orbit coupling", "program": "dft", "known_error": "In our one test on a magnet of a 4d or 5d metal HSE06's gap was about 2 eV wider than the measured one, and in 44 magnetic insulators of 3d metals it missed by 0.7 eV on average."}, "notes": ["Spin–orbit coupling, which is left out, may change this gap.", "Coordinates of k are in the reciprocal axes of the conventional cell.", "The remaining notes are on the crystal's structure and ground state.", "The magnetic orders were compared without spin–orbit coupling, which is strong on Re, and can change which is lowest.", "r²SCAN+rVV10 can choose the wrong magnetic order, or give one to a crystal that really has none."], "caution": "The crystal's structure or ground state is in some doubt; see the notes after the results.", "values": {"band_gap_eV": 2.29, "gap_type": "indirect", "valence_top_at": "zone-boundary point k = (0.5, 0.5, −0.5)", "conduction_bottom_at": "zone-boundary point k = (0, 0, 0.5)", "least_direct_gap_eV": 2.33, "least_direct_gap_at": "Γ", "band_gap_with_spin_orbit_eV": null}, "structure": {"cell": {"a": 7.733, "b": 7.987, "c": 13.521, "beta": 124.38}, "sites": [["K", "4e", 0.2763, 0.0705, 0.7504], ["Re", "2a", 0, 0, 0], ["I", "4e", 0.1691, 0.5001, 0.7405], ["I", "4e", 0.2215, 0.7146, 0.0296], ["I", "4e", 0.3247, 0.1932, 0.0365]], "relaxed_in": "r²SCAN+rVV10", "starting_structure": "a measured one from the Crystallography Open Database"}, "ground_state": {"method": "r²SCAN+rVV10", "program": "dft", "energy_above_hull_meV_per_atom": 0, "band_gap_eV": 1.48, "band_gap_with_spin_orbit_eV": 1.31, "magnetic_order": "antiferromagnetic"}, "notes_on_the_results": {"notes": ["HSE06 with spin–orbit coupling isn't set up here for magnets. The change that the coupling makes in r²SCAN+rVV10 would leave a gap of 2.12 eV, but what it does to this partly filled shell there needn't hold in HSE06.", "The remaining notes are on the crystal's structure and ground state.", "The crystal's relaxation began in space group Pc with 18 atoms in the primitive cell, and ended within 0.03 Å of the higher symmetry of space group P2_1/c.", "The ground state's band edges weren't searched for again with spin–orbit coupling, so its gap with that may be too wide."]}, "run_times": {"this_property": ["HSE06 single point with band energies (18 atoms, 12 k-points, bands at 6 k-points, spin-polarised): 72 s on 32 vCPUs (AMD EPYC)."]}}